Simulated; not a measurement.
{"formula": "BaCuTe2S4", "space_group": "I-42m", "property": "relaxed structure and formation energy", "method": {"name": "r²SCAN", "program": "dft", "known_error": "On compounds other than oxides and halides in our tests, it missed measured formation enthalpies by 0.06 eV per atom and volumes by 1.6% on average. Its competing phases and elements may have used any of our builds. Put on one zero, their energies agreed within 0.13 meV per atom in nine of ten, but about one magnetic run in fifty ended in another state."}, "notes": ["A learned potential took the relaxation's first steps, and DFT finished it. No distortion of lower symmetry was looked for, except any that an order of spins or orbitals brings, so the crystal may be unstable against one.", "The values with spin–orbit coupling rest on a further run, with no atom moved. All the others leave it out.", "The hull is built from a list of measured and predicted phases of these elements, in the same method. Most of those were relaxed by a learned potential and then loosely by DFT, which in a few left the potential's cell as it was.", "In our tests the cohesive energies of 22 transition metals missed by 0.4 eV per atom on average, and a compound carries its elements' errors in proportion.", "The states at the Fermi level are averaged over about 0.1 eV.", "The formation energy is relative to bcc Ba, fcc Cu, trigonal Te and orthorhombic S₈.", "Our list of phases has no other structure of this formula, so none was compared."], "structure": {"cell": {"a": 7.1, "c": 7.791}, "sites": [["Ba", "2a", 0, 0, 0], ["Cu", "2b", 0, 0, 0.5], ["Te", "4d", 0, 0.5, 0.25], ["S", "8i", 0.1928, 0.1928, 0.3363]], "relaxed_in": "r²SCAN", "before_relaxation": {"source": "a calculated one from the Alexandria database", "space_group": "I-42m", "cell": {"a": 7.138, "c": 7.849}, "sites": [["Ba", "2a", 0, 0, 0], ["Cu", "2b", 0, 0, 0.5], ["Te", "4d", 0, 0.5, 0.25], ["S", "8i", 0.1934, 0.1934, 0.3376]]}}, "values": {"formation_energy_eV_per_atom": -0.629, "energy_above_hull_meV_per_atom": 113, "cohesive_energy_eV_per_atom": 3.41, "band_gap_eV": 0.0, "states_at_fermi_level_per_eV_per_atom": 0.43, "unenhanced_sommerfeld_coefficient_mJ_per_K2_per_mol_of_atoms": 1.01, "density_g_per_cm3": 4.94, "volume_Å3_per_atom": 24.55, "magnetic_order": "none", "formation_energy_with_spin_orbit_eV_per_atom": -0.629, "band_gap_with_spin_orbit_eV": 0.0, "states_at_fermi_level_with_spin_orbit_per_eV_per_atom": 0.39, "dimensions_of_bonding": 3, "is_polar": false, "nearest_neighbours_Å": {"Cu–S": 2.32, "Te–S": 2.66, "Ba–S": 3.26}, "neighbours": {"Ba": "8 S (4 at 3.26 and 4 at 3.34 Å) [BaS₈ triangular dodecahedron]", "Cu": "4 S at 2.32 Å [CuS₄ tetrahedron]", "Te": "4 S at 2.66 Å", "S": "1 Cu at 2.32 Å, 2 Te at 2.66 Å and 2 Ba at 3.26 and 3.34 Å"}, "shortest_distances_of_other_pairs_Å": {"Ba–Cu": 3.9}, "lowest_mixture_of_other_formulas": [{"formula": "BaTeS3", "space_group": "Pnma", "share_of_atoms": 0.625, "formation_energy_eV_per_atom": -1.07, "structure_is_from": "the Materials Project"}, {"formula": "CuS", "space_group": "R-3m", "share_of_atoms": 0.25, "formation_energy_eV_per_atom": -0.293, "structure_is_from": "our own calculations"}, {"formula": "Te", "share_of_atoms": 0.125}], "energy_above_that_mixture_meV_per_atom": 113}, "notes_on_the_results": {"notes": ["Through its 8 S, Ba shares edges with 2 Cu and 8 Te, and corners with 8 Ba and 4 Cu. Through its 4 S, Cu shares edges with 2 Ba, and corners with 4 Ba and 8 Te. Through its 4 S, Te shares edges with 4 Ba, and corners with 4 Cu and 4 Te (Te–S–Te 141°).", "The CuS in the mixture lies 8 meV per atom below a measured form, which is in space group P6_3/mmc (COD 9009723).", "No lower state came from starting with parallel spins."]}, "run_times": {"relaxation_and_ground_state": ["The learned potential PET-MAD, first guess at the structure, which DFT may not use (8 atoms): 14 s on 4 vCPUs (AMD EPYC).", "r²SCAN single point, 5 runs (8 atoms): from 9 s (192 k-points, light settings) to 19 s (192 k-points, spin-polarised, light settings) on 4 vCPUs (AMD EPYC), summing to 78 s.", "r²SCAN relaxation (8 atoms, 192 k-points, 7 steps): 38 s on 4 vCPUs (AMD EPYC).", "r²SCAN relaxation (8 atoms, 8×8×8 k-mesh, 5 steps): 14 s on 16 vCPUs (AMD EPYC).", "r²SCAN single point with band energies (8 atoms, 6×6×6 k-mesh, bands at 145 k-points): 14 s on 16 vCPUs (AMD EPYC).", "r²SCAN single point with density of states (8 atoms, 5×5×5 k-mesh, 10×10×10 k-mesh for the density of states): 35 s on 4 vCPUs (AMD EPYC).", "r²SCAN+SOC single point with density of states (8 atoms, 5×5×5 k-mesh, 10×10×10 k-mesh for the density of states): 21 s on 16 vCPUs (AMD EPYC).", "Together these used 24 vCPU-minutes."]}}